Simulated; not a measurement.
{"material": "amorphous Si₀.₈Nb₀.₂O₂.₁ on GaN", "family": "amorphous insulators on GaN and silicon carbide", "design": {"channel": "GaN", "host": "Si", "guest": "Nb", "share": 0.2, "nitrogen": 0}, "what": "one periodic stack of amorphous Si₀.₈Nb₀.₂O₂.₁ and GaN(0001), with two interfaces", "formula": "Ga120Nb8H18N120O93Si32", "method": "Quenched from the melt with the learned potential PET-MAD, and partly relaxed in r²SCAN with the channel's inner planes held. The barriers use this stack's line-up, HSE06 edges for the channel, and dielectric-dependent PBE0 edges for the vibrating glass. The channel is two mirrored halves, whose backs are capped with hydrogen and face each other across a gap.", "check_against_measurements": {"summary": "Barriers for holes were compared with 18 photoemission values from three groups, mostly of simple oxides on GaN. A change of insulator within one group's values was 0.63 eV off, against 1.03 eV for predicting no change, but among the metal oxides alone it was hardly better than predicting no change. Barriers for electrons failed the same check (1.6 eV off, no better than no change), and oxynitrides, the interface's own dipole and the other properties are unchecked.", "properties": {"barrier for holes": {"bar": "missed, with an error in a change of 0.63 eV, where 0.5 was allowed and predicting no change gives 1.03", "least_change_taken_as_resolved": "0.65 eV"}}, "failed": {"barrier for electrons": "an error in a change of 1.63 eV, against a bar of 0.50 and 1.60 for predicting no change"}}, "known_limit": "Against 12 measured cases on GaN and SiC, ten of this method's conduction edges were within about 0.8 eV, as often high as low. MgO's was about 3 eV too low, and that of an oxide of Al and Ti 1.5 eV too high. So a change in the barrier for electrons between insulators was no better than predicting none.", "caveats": ["By our own rule, a cell is partly crystallised if its cations' strongest Bragg peak is over half a perfect crystal's. Glassy ones have 0.15 to 0.4 of it, and some lie between.", "The hybrid's gaps of these glasses can miss those of real films by about 2 eV either way. Silica's is 9.9 eV against a measured 8.9 (Afanas'ev and Stesmans, 2000), and MgO's barriers on GaN are 2.3 eV for holes and 0.1 for electrons, against a measured 1.2 and 2.8 (Supardan and colleagues, 2019)."], "against_photoemission": "This very pair wasn't compared. In the check's SiO₂ on GaN, the barrier for holes is within 0.1 eV of the median of 2 series of measurements (whose values span 1.2 eV). This design may miss by another amount.", "quench_ps": 13.8, "partly_crystallised": false, "strongest_bragg_peak_of_the_cations": 0.193, "barriers_ev": {"electrons": 1.822, "holes": 2.546}, "r2scan_gap_at_one_k_point_ev": 1.876, "largest_force_left_ev_angstrom": 0.225, "structure_from_learned_potential": {"lattice_angstrom": [[9.567, 5.524, 0.0], [-9.567, 5.524, 0.0], [0.0, 0.0, 48.349]], "sites_fractional": [["Ga", 0.0037, 0.5138, 0.5826], ["Ga", 0.1622, 0.8373, 0.5805], ["Ga", 0.9916, 0.0084, 0.5794], ["Ga", 0.163, 0.3317, 0.5751], ["Ga", 0.3262, 0.6662, 0.581], ["Ga", 0.3265, 0.1639, 0.5796], ["Ga", 0.4925, 0.4941, 0.5782], ["Ga", 0.6692, 0.8331, 0.581], ["Ga", 0.4961, 0.9986, 0.5784], ["Ga", 0.6554, 0.3245, 0.5808], ["Ga", 0.8282, 0.6666, 0.5752], ["Ga", 0.8309, 0.1602, 0.5838], ["N", 0.1657, 0.6738, 0.5658], ["N", 0.3299, 0.0001, 0.5659], ["N", 0.162, 0.1666, 0.5651], ["N", 0.3286, 0.5004, 0.5664], ["N", 0.4986, 0.8287, 0.5684], ["N", 0.4952, 0.328, 0.566], ["N", 0.6599, 0.6624, 0.5666], ["N", 0.823, 0.9999, 0.5651], ["N", 0.667, 0.1676, 0.567], ["N", 0.8264, 0.4958, 0.5692], ["N", 0.9916, 0.8367, 0.5671], ["N", 0.9954, 0.3371, 0.5704], ["Ga", 0.1672, 0.6682, 0.5265], ["Ga", 0.3329, 0.9999, 0.5263], ["Ga", 0.1665, 0.1658, 0.5254], ["Ga", 0.3334, 0.5013, 0.5259], ["Ga", 0.5001, 0.8325, 0.5273], ["Ga", 0.4996, 0.3317, 0.5262], ["Ga", 0.6652, 0.667, 0.5259], ["Ga", 0.8316, 0.0004, 0.5261], ["Ga", 0.6671, 0.1667, 0.527], ["Ga", 0.8324, 0.4979, 0.5269], ["Ga", 0.0006, 0.8351, 0.5263], ["Ga", 0.9971, 0.3332, 0.5274], ["N", 0.0, 0.5, 0.5134], ["N", 0.1667, 0.8333, 0.5134], ["N", 0.0, 0.0, 0.5134], ["N", 0.1667, 0.3333, 0.5134], ["N", 0.3333, 0.6667, 0.5134], ["N", 0.3333, 0.1667, 0.5134], ["N", 0.5, 0.5, 0.5134], ["N", 0.6667, 0.8333, 0.5134], ["N", 0.5, 0.0, 0.5134], ["N", 0.6667, 0.3333, 0.5134], ["N", 0.8333, 0.6667, 0.5134], ["N", 0.8333, 0.1667, 0.5134], ["Ga", 0.0, 0.5, 0.4729], ["Ga", 0.1667, 0.8333, 0.4729], ["Ga", 0.0, 0.0, 0.4729], ["Ga", 0.1667, 0.3333, 0.4729], ["Ga", 0.3333, 0.6667, 0.4729], ["Ga", 0.3333, 0.1667, 0.4729], ["Ga", 0.5, 0.5, 0.4729], ["Ga", 0.6667, 0.8333, 0.4729], ["Ga", 0.5, 0.0, 0.4729], ["Ga", 0.6667, 0.3333, 0.4729], ["Ga", 0.8333, 0.6667, 0.4729], ["Ga", 0.8333, 0.1667, 0.4729], ["N", 0.1667, 0.6667, 0.4596], ["N", 0.3333, 1.0, 0.4596], ["N", 0.1667, 0.1667, 0.4596], ["N", 0.3333, 0.5, 0.4596], ["N", 0.5, 0.8333, 0.4596], ["N", 0.5, 0.3333, 0.4596], ["N", 0.6667, 0.6667, 0.4596], ["N", 0.8333, 1.0, 0.4596], ["N", 0.6667, 0.1667, 0.4596], ["N", 0.8333, 0.5, 0.4596], ["N", 0.0, 0.8333, 0.4596], ["N", 1.0, 0.3333, 0.4596], ["Ga", 0.1667, 0.6667, 0.4192], ["Ga", 0.3333, 1.0, 0.4192], ["Ga", 0.1667, 0.1667, 0.4192], ["Ga", 0.3333, 0.5, 0.4192], ["Ga", 0.5, 0.8333, 0.4192], ["Ga", 0.5, 0.3333, 0.4192], ["Ga", 0.6667, 0.6667, 0.4192], ["Ga", 0.8333, 1.0, 0.4192], ["Ga", 0.6667, 0.1667, 0.4192], ["Ga", 0.8333, 0.5, 0.4192], ["Ga", 0.0, 0.8333, 0.4192], ["Ga", 1.0, 0.3333, 0.4192], ["N", 0.0, 0.5, 0.4059], ["N", 0.1667, 0.8333, 0.4059], ["N", 0.0, 0.0, 0.4059], ["N", 0.1667, 0.3333, 0.4059], ["N", 0.3333, 0.6667, 0.4059], ["N", 0.3333, 0.1667, 0.4059], ["N", 0.5, 0.5, 0.4059], ["N", 0.6667, 0.8333, 0.4059], ["N", 0.5, 0.0, 0.4059], ["N", 0.6667, 0.3333, 0.4059], ["N", 0.8333, 0.6667, 0.4059], ["N", 0.8333, 0.1667, 0.4059], ["Ga", 0.0, 0.5, 0.3654], ["Ga", 0.1667, 0.8333, 0.3654], ["Ga", 0.0, 0.0, 0.3654], ["Ga", 0.1667, 0.3333, 0.3654], ["Ga", 0.3333, 0.6667, 0.3654], ["Ga", 0.3333, 0.1667, 0.3654], ["Ga", 0.5, 0.5, 0.3654], ["Ga", 0.6667, 0.8333, 0.3654], ["Ga", 0.5, 0.0, 0.3654], ["Ga", 0.6667, 0.3333, 0.3654], ["Ga", 0.8333, 0.6667, 0.3654], ["Ga", 0.8333, 0.1667, 0.3654], ["N", 0.1667, 0.6667, 0.3522], ["N", 0.3333, 1.0, 0.3522], ["N", 0.1667, 0.1667, 0.3522], ["N", 0.3333, 0.5, 0.3522], ["N", 0.5, 0.8333, 0.3522], ["N", 0.5, 0.3333, 0.3522], ["N", 0.6667, 0.6667, 0.3522], ["N", 0.8333, 1.0, 0.3522], ["N", 0.6667, 0.1667, 0.3522], ["N", 0.8333, 0.5, 0.3522], ["N", 0.0, 0.8333, 0.3522], ["N", 1.0, 0.3333, 0.3522], ["H", 0.3333, 1.0, 0.3311], ["H", 0.1667, 0.1667, 0.3311], ["H", 0.3333, 0.5, 0.3311], ["H", 0.5, 0.8333, 0.3311], ["H", 0.6667, 0.6667, 0.3311], ["H", 0.6667, 0.1667, 0.3311], ["H", 0.8333, 0.5, 0.3311], ["H", 0.0, 0.8333, 0.3311], ["H", 1.0, 0.3333, 0.3311], ["Ga", 0.0115, 0.5066, 0.002], ["Ga", 0.1654, 0.8329, 0.0023], ["Ga", 0.9989, 0.0072, 0.0011], ["Ga", 0.1662, 0.3312, 0.9967], ["Ga", 0.3157, 0.6588, 0.0017], ["Ga", 0.3367, 0.1667, 0.0042], ["Ga", 0.5042, 0.5077, 0.998], ["Ga", 0.6769, 0.8367, 0.996], ["Ga", 0.5064, 0.0002, 0.9978], ["Ga", 0.6844, 0.3391, 0.9985], ["Ga", 0.8387, 0.6705, 0.0009], ["Ga", 0.8183, 0.1557, 0.9994], ["N", 0.1654, 0.6743, 0.0181], ["N", 0.3378, 0.0016, 0.0136], ["N", 0.174, 0.1734, 0.0137], ["N", 0.3328, 0.4982, 0.0124], ["N", 0.497, 0.826, 0.0098], ["N", 0.5086, 0.3374, 0.0096], ["N", 0.6691, 0.6679, 0.0132], ["N", 0.8321, 0.0009, 0.0143], ["N", 0.6617, 0.1681, 0.0142], ["N", 0.8418, 0.5049, 0.0138], ["N", 0.0033, 0.8426, 0.0137], ["N", 0.9943, 0.3253, 0.0111], ["Ga", 0.1667, 0.6674, 0.0562], ["Ga", 0.3344, 0.9993, 0.0539], ["Ga", 0.1669, 0.1681, 0.054], ["Ga", 0.3332, 0.4991, 0.0528], ["Ga", 0.5005, 0.8324, 0.052], ["Ga", 0.503, 0.3357, 0.0529], ["Ga", 0.667, 0.6677, 0.053], ["Ga", 0.8324, 0.9996, 0.0537], ["Ga", 0.666, 0.1668, 0.0537], ["Ga", 0.8347, 0.5009, 0.0538], ["Ga", 0.0004, 0.8346, 0.0538], ["Ga", 0.9989, 0.331, 0.0525], ["N", 0.0, 0.5, 0.067], ["N", 0.1667, 0.8333, 0.067], ["N", 0.0, 0.0, 0.067], ["N", 0.1667, 0.3333, 0.067], ["N", 0.3333, 0.6667, 0.067], ["N", 0.3333, 0.1667, 0.067], ["N", 0.5, 0.5, 0.067], ["N", 0.6667, 0.8333, 0.067], ["N", 0.5, 0.0, 0.067], ["N", 0.6667, 0.3333, 0.067], ["N", 0.8333, 0.6667, 0.067], ["N", 0.8333, 0.1667, 0.067], ["Ga", 0.0, 0.5, 0.1074], ["Ga", 0.1667, 0.8333, 0.1074], ["Ga", 0.0, 0.0, 0.1074], ["Ga", 0.1667, 0.3333, 0.1074], ["Ga", 0.3333, 0.6667, 0.1074], ["Ga", 0.3333, 0.1667, 0.1074], ["Ga", 0.5, 0.5, 0.1074], ["Ga", 0.6667, 0.8333, 0.1074], ["Ga", 0.5, 0.0, 0.1074], ["Ga", 0.6667, 0.3333, 0.1074], ["Ga", 0.8333, 0.6667, 0.1074], ["Ga", 0.8333, 0.1667, 0.1074], ["N", 0.1667, 0.6667, 0.1207], ["N", 0.3333, 1.0, 0.1207], ["N", 0.1667, 0.1667, 0.1207], ["N", 0.3333, 0.5, 0.1207], ["N", 0.5, 0.8333, 0.1207], ["N", 0.5, 0.3333, 0.1207], ["N", 0.6667, 0.6667, 0.1207], ["N", 0.8333, 1.0, 0.1207], ["N", 0.6667, 0.1667, 0.1207], ["N", 0.8333, 0.5, 0.1207], ["N", 0.0, 0.8333, 0.1207], ["N", 1.0, 0.3333, 0.1207], ["Ga", 0.1667, 0.6667, 0.1611], ["Ga", 0.3333, 1.0, 0.1611], ["Ga", 0.1667, 0.1667, 0.1611], ["Ga", 0.3333, 0.5, 0.1611], ["Ga", 0.5, 0.8333, 0.1611], ["Ga", 0.5, 0.3333, 0.1611], ["Ga", 0.6667, 0.6667, 0.1611], ["Ga", 0.8333, 1.0, 0.1611], ["Ga", 0.6667, 0.1667, 0.1611], ["Ga", 0.8333, 0.5, 0.1611], ["Ga", 0.0, 0.8333, 0.1611], ["Ga", 1.0, 0.3333, 0.1611], ["N", 0.0, 0.5, 0.1744], ["N", 0.1667, 0.8333, 0.1744], ["N", 0.0, 0.0, 0.1744], ["N", 0.1667, 0.3333, 0.1744], ["N", 0.3333, 0.6667, 0.1744], ["N", 0.3333, 0.1667, 0.1744], ["N", 0.5, 0.5, 0.1744], ["N", 0.6667, 0.8333, 0.1744], ["N", 0.5, 0.0, 0.1744], ["N", 0.6667, 0.3333, 0.1744], ["N", 0.8333, 0.6667, 0.1744], ["N", 0.8333, 0.1667, 0.1744], ["Ga", 0.0, 0.5, 0.2149], ["Ga", 0.1667, 0.8333, 0.2149], ["Ga", 0.0, 0.0, 0.2149], ["Ga", 0.1667, 0.3333, 0.2149], ["Ga", 0.3333, 0.6667, 0.2149], ["Ga", 0.3333, 0.1667, 0.2149], ["Ga", 0.5, 0.5, 0.2149], ["Ga", 0.6667, 0.8333, 0.2149], ["Ga", 0.5, 0.0, 0.2149], ["Ga", 0.6667, 0.3333, 0.2149], ["Ga", 0.8333, 0.6667, 0.2149], ["Ga", 0.8333, 0.1667, 0.2149], ["N", 0.1667, 0.6667, 0.2281], ["N", 0.3333, 1.0, 0.2281], ["N", 0.1667, 0.1667, 0.2281], ["N", 0.3333, 0.5, 0.2281], ["N", 0.5, 0.8333, 0.2281], ["N", 0.5, 0.3333, 0.2281], ["N", 0.6667, 0.6667, 0.2281], ["N", 0.8333, 1.0, 0.2281], ["N", 0.6667, 0.1667, 0.2281], ["N", 0.8333, 0.5, 0.2281], ["N", 0.0, 0.8333, 0.2281], ["N", 1.0, 0.3333, 0.2281], ["H", 0.3333, 1.0, 0.2492], ["H", 0.1667, 0.1667, 0.2492], ["H", 0.3333, 0.5, 0.2492], ["H", 0.5, 0.8333, 0.2492], ["H", 0.6667, 0.6667, 0.2492], ["H", 0.6667, 0.1667, 0.2492], ["H", 0.8333, 0.5, 0.2492], ["H", 0.0, 0.8333, 0.2492], ["H", 1.0, 0.3333, 0.2492], ["Si", 0.2035, 0.0254, 0.6345], ["Nb", 0.1182, 0.1914, 0.8805], ["O", 0.1185, 0.4905, 0.7111], ["O", 0.8593, 0.5416, 0.7863], ["O", 0.7754, 0.344, 0.9654], ["O", 0.1039, 0.6308, 0.7554], ["O", 0.7266, 0.5418, 0.6953], ["O", 0.1553, 0.0968, 0.8537], ["O", 0.4528, 0.3449, 0.663], ["O", 0.0003, 0.2044, 0.7653], ["O", 0.0335, 0.6033, 0.6159], ["O", 0.2471, 0.0613, 0.9519], ["O", 0.3739, 0.9632, 0.8644], ["O", 0.9316, 0.1083, 0.8846], ["O", 0.773, 0.8536, 0.8654], ["O", 0.5632, 0.4543, 0.7531], ["O", 0.8021, 0.1824, 0.9285], ["O", 0.3912, 0.7579, 0.8873], ["Si", 0.6018, 0.3053, 0.9052], ["Si", 0.1638, 0.6312, 0.6363], ["Si", 0.5682, 0.5448, 0.9296], ["O", 0.2846, 0.1648, 0.6158], ["Nb", 0.3137, 0.0025, 0.7371], ["O", 0.3464, 0.6961, 0.73], ["Si", 0.4111, 0.3326, 0.7431], ["O", 0.431, 0.1967, 0.7374], ["O", 0.767, 0.1707, 0.6193], ["O", 0.741, 0.2194, 0.6745], ["O", 0.536, 0.3884, 0.921], ["O", 0.2365, 0.7676, 0.6566], ["Nb", 0.5008, 0.8298, 0.7522], ["O", 0.0892, 0.4998, 0.657], ["Si", 0.4225, 0.7322, 0.8173], ["O", 0.6688, 0.4226, 0.8257], ["O", 0.1901, 0.8117, 0.9657], ["Si", 0.1578, 0.317, 0.7747], ["Si", 0.1234, 0.4251, 0.6815], ["O", 0.761, 0.0354, 0.7944], ["O", 0.8006, 0.6939, 0.8253], ["Si", 0.1921, 0.5706, 0.7393], ["O", 0.5432, 0.6003, 0.6783], ["O", 0.9497, 0.5766, 0.837], ["O", 0.3843, 0.3824, 0.7135], ["Si", 0.6682, 0.0054, 0.8215], ["O", 0.0283, 0.0858, 0.9663], ["O", 0.4109, 0.3724, 0.8366], ["O", 0.1436, 0.7189, 0.8766], ["Si", 0.0381, 0.9431, 0.773], ["O", 0.454, 0.0139, 0.9602], ["O", 0.5196, 0.5391, 0.961], ["Si", 0.2908, 0.416, 0.8337], ["O", 0.6234, 0.5682, 0.8641], ["O", 0.9629, 0.084, 0.6113], ["O", 0.004, 0.264, 0.6812], ["O", 0.8163, 0.7872, 0.6669], ["Si", 0.7004, 0.6279, 0.671], ["O", 0.1612, 0.162, 0.9156], ["Nb", 0.8749, 0.95, 0.6427], ["O", 0.491, 0.0109, 0.6157], ["O", 0.3147, 0.0365, 0.6576], ["Si", 0.3956, 0.9706, 0.8312], ["O", 0.8282, 0.1067, 0.7181], ["Si", 0.1532, 0.4759, 0.9474], ["Si", 0.5468, 0.4061, 0.6351], ["Si", 0.7708, 0.9923, 0.8751], ["O", 0.5987, 0.2979, 0.6218], ["O", 0.6604, 0.833, 0.7423], ["O", 0.6629, 0.966, 0.8987], ["Si", 0.412, 0.4419, 0.6824], ["O", 0.2792, 0.2852, 0.7632], ["O", 0.3185, 0.0502, 0.8184], ["Si", 0.8375, 0.3413, 0.9352], ["O", 0.7697, 0.839, 0.9641], ["O", 0.305, 0.9142, 0.7036], ["O", 0.148, 0.9979, 0.7468], ["O", 0.1485, 0.8892, 0.6151], ["Si", 0.7698, 0.7107, 0.8585], ["O", 0.2016, 0.3664, 0.8631], ["Si", 0.1611, 0.0062, 0.8273], ["O", 0.1854, 0.3373, 0.8082], ["Si", 0.0982, 0.0482, 0.9418], ["O", 0.695, 0.5451, 0.6425], ["O", 0.0655, 0.0056, 0.6508], ["O", 0.7379, 0.8343, 0.6159], ["O", 0.9828, 0.8946, 0.9299], ["O", 0.1837, 0.3571, 0.9586], ["O", 0.7295, 0.6642, 0.9228], ["Nb", 0.7319, 0.4978, 0.7325], ["O", 0.8795, 0.6732, 0.9645], ["Nb", 0.6178, 0.0286, 0.9339], ["O", 0.3291, 0.8071, 0.8214], ["O", 0.202, 0.4675, 0.7614], ["Nb", 0.8104, 0.0419, 0.7553], ["O", 0.5002, 0.82, 0.9371], ["O", 0.6195, 0.0255, 0.7524], ["O", 0.5078, 0.9803, 0.6672], ["Si", 0.3413, 0.9163, 0.6705], ["O", 0.4445, 0.7206, 0.7845], ["O", 0.0045, 0.4294, 0.933], ["Si", 0.0223, 0.7119, 0.8577], ["O", 0.0434, 0.8047, 0.7825], ["O", 0.1592, 0.5625, 0.9749], ["O", 0.286, 0.6325, 0.6174], ["Nb", 0.6186, 0.1372, 0.6416], ["Si", 0.4175, 0.6922, 0.9156], ["O", 0.5783, 0.8377, 0.8286], ["O", 0.4832, 0.5943, 0.9091], ["Si", 0.294, 0.9422, 0.9478], ["Si", 0.984, 0.6588, 0.7665], ["O", 0.7705, 0.3903, 0.9104], ["O", 0.5524, 0.1467, 0.9153], ["O", 0.7998, 0.03, 0.6653], ["O", 0.2706, 0.4369, 0.6734], ["O", 0.2616, 0.5843, 0.9257], ["Si", 0.8398, 0.1617, 0.6867], ["O", 0.358, 0.9113, 0.7614], ["O", 0.7662, 0.3632, 0.733], ["O", 0.8996, 0.6674, 0.7401], ["O", 0.7635, 0.0756, 0.8483], ["O", 0.5555, 0.3032, 0.8727], ["Si", 0.8185, 0.5573, 0.818], ["Si", 0.8402, 0.7689, 0.9457], ["O", 0.0896, 0.0368, 0.8011], ["O", 0.4681, 0.455, 0.6143], ["O", 0.8978, 0.7114, 0.8752], ["O", 0.5541, 0.0573, 0.8197], ["O", 0.2908, 0.9005, 0.9156], ["O", 0.355, 0.5816, 0.8313], ["Si", 0.5624, 0.4141, 0.8501], ["Si", 0.2999, 0.8349, 0.8864], ["O", 0.6862, 0.0351, 0.971], ["O", 0.8974, 0.9286, 0.7612], ["O", 0.0891, 0.8503, 0.8384]]}, "structure_after_r2scan": {"lattice_angstrom": [[9.567, 5.524, 0.0], [-9.567, 5.524, 0.0], [0.0, 0.0, 48.349]], "sites_fractional": [["Ga", 0.0005, 0.5138, 0.5824], ["Ga", 0.1619, 0.836, 0.5803], ["Ga", 0.9954, 0.0033, 0.5794], ["Ga", 0.1632, 0.333, 0.5754], ["Ga", 0.3276, 0.6628, 0.5806], ["Ga", 0.3281, 0.1636, 0.5797], ["Ga", 0.4927, 0.4912, 0.5783], ["Ga", 0.6766, 0.8273, 0.5807], ["Ga", 0.4972, 0.9946, 0.5783], ["Ga", 0.6568, 0.3261, 0.5807], ["Ga", 0.8252, 0.6796, 0.5826], ["Ga", 0.8252, 0.1628, 0.5818], ["N", 0.1669, 0.6727, 0.5662], ["N", 0.3319, 0.9989, 0.5664], ["N", 0.1636, 0.1675, 0.5657], ["N", 0.3295, 0.4979, 0.566], ["N", 0.5027, 0.826, 0.5685], ["N", 0.4951, 0.3257, 0.5658], ["N", 0.6566, 0.6573, 0.5656], ["N", 0.8273, 0.0016, 0.5664], ["N", 0.6641, 0.1669, 0.5665], ["N", 0.8251, 0.5029, 0.5707], ["N", 0.9941, 0.8347, 0.5667], ["N", 0.9944, 0.3367, 0.5699], ["Ga", 0.1671, 0.6682, 0.5266], ["Ga", 0.3329, 0.9996, 0.5265], ["Ga", 0.1667, 0.1659, 0.5257], ["Ga", 0.334, 0.5009, 0.5258], ["Ga", 0.5009, 0.8316, 0.5273], ["Ga", 0.4997, 0.3319, 0.5261], ["Ga", 0.6662, 0.6659, 0.5261], ["Ga", 0.832, 0.0002, 0.5265], ["Ga", 0.6664, 0.1671, 0.5265], ["Ga", 0.8317, 0.5011, 0.5282], ["Ga", 0.9991, 0.8329, 0.5267], ["Ga", 0.9977, 0.3339, 0.5271], ["N", 0.0, 0.5, 0.5134], ["N", 0.1667, 0.8333, 0.5134], ["N", 0.0, 0.0, 0.5134], ["N", 0.1667, 0.3333, 0.5134], ["N", 0.3333, 0.6667, 0.5134], ["N", 0.3333, 0.1667, 0.5134], ["N", 0.5, 0.5, 0.5134], ["N", 0.6667, 0.8333, 0.5134], ["N", 0.5, 0.0, 0.5134], ["N", 0.6667, 0.3333, 0.5134], ["N", 0.8333, 0.6667, 0.5134], ["N", 0.8333, 0.1667, 0.5134], ["Ga", 0.0, 0.5, 0.4729], ["Ga", 0.1667, 0.8333, 0.4729], ["Ga", 0.0, 0.0, 0.4729], ["Ga", 0.1667, 0.3333, 0.4729], ["Ga", 0.3333, 0.6667, 0.4729], ["Ga", 0.3333, 0.1667, 0.4729], ["Ga", 0.5, 0.5, 0.4729], ["Ga", 0.6667, 0.8333, 0.4729], ["Ga", 0.5, 0.0, 0.4729], ["Ga", 0.6667, 0.3333, 0.4729], ["Ga", 0.8333, 0.6667, 0.4729], ["Ga", 0.8333, 0.1667, 0.4729], ["N", 0.1667, 0.6667, 0.4596], ["N", 0.3333, 1.0, 0.4596], ["N", 0.1667, 0.1667, 0.4596], ["N", 0.3333, 0.5, 0.4596], ["N", 0.5, 0.8333, 0.4596], ["N", 0.5, 0.3333, 0.4596], ["N", 0.6667, 0.6667, 0.4596], ["N", 0.8333, 1.0, 0.4596], ["N", 0.6667, 0.1667, 0.4596], ["N", 0.8333, 0.5, 0.4596], ["N", 0.0, 0.8333, 0.4596], ["N", 1.0, 0.3333, 0.4596], ["Ga", 0.1667, 0.6667, 0.4192], ["Ga", 0.3333, 1.0, 0.4192], ["Ga", 0.1667, 0.1667, 0.4192], ["Ga", 0.3333, 0.5, 0.4192], ["Ga", 0.5, 0.8333, 0.4192], ["Ga", 0.5, 0.3333, 0.4192], ["Ga", 0.6667, 0.6667, 0.4192], ["Ga", 0.8333, 1.0, 0.4192], ["Ga", 0.6667, 0.1667, 0.4192], ["Ga", 0.8333, 0.5, 0.4192], ["Ga", 0.0, 0.8333, 0.4192], ["Ga", 1.0, 0.3333, 0.4192], ["N", 0.0, 0.5, 0.4059], ["N", 0.1667, 0.8333, 0.4059], ["N", 0.0, 0.0, 0.4059], ["N", 0.1667, 0.3333, 0.4059], ["N", 0.3333, 0.6667, 0.4059], ["N", 0.3333, 0.1667, 0.4059], ["N", 0.5, 0.5, 0.4059], ["N", 0.6667, 0.8333, 0.4059], ["N", 0.5, 0.0, 0.4059], ["N", 0.6667, 0.3333, 0.4059], ["N", 0.8333, 0.6667, 0.4059], ["N", 0.8333, 0.1667, 0.4059], ["Ga", 0.0, 0.5, 0.3654], ["Ga", 0.1667, 0.8333, 0.3654], ["Ga", 0.0, 0.0, 0.3654], ["Ga", 0.1667, 0.3333, 0.3654], ["Ga", 0.3333, 0.6667, 0.3654], ["Ga", 0.3333, 0.1667, 0.3654], ["Ga", 0.5, 0.5, 0.3654], ["Ga", 0.6667, 0.8333, 0.3654], ["Ga", 0.5, 0.0, 0.3654], ["Ga", 0.6667, 0.3333, 0.3654], ["Ga", 0.8333, 0.6667, 0.3654], ["Ga", 0.8333, 0.1667, 0.3654], ["N", 0.1667, 0.6667, 0.3522], ["N", 0.3333, 1.0, 0.3522], ["N", 0.1667, 0.1667, 0.3522], ["N", 0.3333, 0.5, 0.3522], ["N", 0.5, 0.8333, 0.3522], ["N", 0.5, 0.3333, 0.3522], ["N", 0.6667, 0.6667, 0.3522], ["N", 0.8333, 1.0, 0.3522], ["N", 0.6667, 0.1667, 0.3522], ["N", 0.8333, 0.5, 0.3522], ["N", 0.0, 0.8333, 0.3522], ["N", 1.0, 0.3333, 0.3522], ["H", 0.3333, 1.0, 0.3311], ["H", 0.1667, 0.1667, 0.3311], ["H", 0.3333, 0.5, 0.3311], ["H", 0.5, 0.8333, 0.3311], ["H", 0.6667, 0.6667, 0.3311], ["H", 0.6667, 0.1667, 0.3311], ["H", 0.8333, 0.5, 0.3311], ["H", 0.0, 0.8333, 0.3311], ["H", 1.0, 0.3333, 0.3311], ["Ga", 0.0146, 0.5068, 0.0022], ["Ga", 0.1676, 0.8313, 0.002], ["Ga", 0.0031, 0.006, 0.0011], ["Ga", 0.1681, 0.3317, 0.997], ["Ga", 0.319, 0.6592, 0.0016], ["Ga", 0.3386, 0.1669, 0.0045], ["Ga", 0.5068, 0.5055, 0.9985], ["Ga", 0.6808, 0.8372, 0.9954], ["Ga", 0.5055, 0.9983, 0.9983], ["Ga", 0.6852, 0.3369, 0.9984], ["Ga", 0.8407, 0.6694, 0.0012], ["Ga", 0.8212, 0.1541, 1.0], ["N", 0.1678, 0.6735, 0.0182], ["N", 0.3385, 0.001, 0.0136], ["N", 0.1755, 0.1733, 0.0137], ["N", 0.3356, 0.4979, 0.0123], ["N", 0.4999, 0.8261, 0.0098], ["N", 0.5108, 0.336, 0.0105], ["N", 0.6713, 0.6675, 0.0131], ["N", 0.836, 0.9992, 0.0143], ["N", 0.6632, 0.1657, 0.014], ["N", 0.8432, 0.5027, 0.0136], ["N", 0.0063, 0.8414, 0.0138], ["N", 0.9959, 0.3252, 0.0114], ["Ga", 0.1668, 0.6675, 0.0563], ["Ga", 0.3342, 0.999, 0.054], ["Ga", 0.167, 0.1681, 0.054], ["Ga", 0.3336, 0.4992, 0.0528], ["Ga", 0.5008, 0.8322, 0.052], ["Ga", 0.5033, 0.3355, 0.053], ["Ga", 0.6672, 0.6677, 0.0529], ["Ga", 0.8327, 0.9991, 0.0537], ["Ga", 0.6659, 0.1665, 0.0537], ["Ga", 0.8348, 0.5005, 0.0537], ["Ga", 0.0009, 0.8345, 0.0538], ["Ga", 0.9991, 0.3311, 0.0527], ["N", 0.0, 0.5, 0.067], ["N", 0.1667, 0.8333, 0.067], ["N", 0.0, 0.0, 0.067], ["N", 0.1667, 0.3333, 0.067], ["N", 0.3333, 0.6667, 0.067], ["N", 0.3333, 0.1667, 0.067], ["N", 0.5, 0.5, 0.067], ["N", 0.6667, 0.8333, 0.067], ["N", 0.5, 0.0, 0.067], ["N", 0.6667, 0.3333, 0.067], ["N", 0.8333, 0.6667, 0.067], ["N", 0.8333, 0.1667, 0.067], ["Ga", 0.0, 0.5, 0.1074], ["Ga", 0.1667, 0.8333, 0.1074], ["Ga", 0.0, 0.0, 0.1074], ["Ga", 0.1667, 0.3333, 0.1074], ["Ga", 0.3333, 0.6667, 0.1074], ["Ga", 0.3333, 0.1667, 0.1074], ["Ga", 0.5, 0.5, 0.1074], ["Ga", 0.6667, 0.8333, 0.1074], ["Ga", 0.5, 0.0, 0.1074], ["Ga", 0.6667, 0.3333, 0.1074], ["Ga", 0.8333, 0.6667, 0.1074], ["Ga", 0.8333, 0.1667, 0.1074], ["N", 0.1667, 0.6667, 0.1207], ["N", 0.3333, 1.0, 0.1207], ["N", 0.1667, 0.1667, 0.1207], ["N", 0.3333, 0.5, 0.1207], ["N", 0.5, 0.8333, 0.1207], ["N", 0.5, 0.3333, 0.1207], ["N", 0.6667, 0.6667, 0.1207], ["N", 0.8333, 1.0, 0.1207], ["N", 0.6667, 0.1667, 0.1207], ["N", 0.8333, 0.5, 0.1207], ["N", 0.0, 0.8333, 0.1207], ["N", 1.0, 0.3333, 0.1207], ["Ga", 0.1667, 0.6667, 0.1611], ["Ga", 0.3333, 1.0, 0.1611], ["Ga", 0.1667, 0.1667, 0.1611], ["Ga", 0.3333, 0.5, 0.1611], ["Ga", 0.5, 0.8333, 0.1611], ["Ga", 0.5, 0.3333, 0.1611], ["Ga", 0.6667, 0.6667, 0.1611], ["Ga", 0.8333, 1.0, 0.1611], ["Ga", 0.6667, 0.1667, 0.1611], ["Ga", 0.8333, 0.5, 0.1611], ["Ga", 0.0, 0.8333, 0.1611], ["Ga", 1.0, 0.3333, 0.1611], ["N", 0.0, 0.5, 0.1744], ["N", 0.1667, 0.8333, 0.1744], ["N", 0.0, 0.0, 0.1744], ["N", 0.1667, 0.3333, 0.1744], ["N", 0.3333, 0.6667, 0.1744], ["N", 0.3333, 0.1667, 0.1744], ["N", 0.5, 0.5, 0.1744], ["N", 0.6667, 0.8333, 0.1744], ["N", 0.5, 0.0, 0.1744], ["N", 0.6667, 0.3333, 0.1744], ["N", 0.8333, 0.6667, 0.1744], ["N", 0.8333, 0.1667, 0.1744], ["Ga", 0.0, 0.5, 0.2149], ["Ga", 0.1667, 0.8333, 0.2149], ["Ga", 0.0, 0.0, 0.2149], ["Ga", 0.1667, 0.3333, 0.2149], ["Ga", 0.3333, 0.6667, 0.2149], ["Ga", 0.3333, 0.1667, 0.2149], ["Ga", 0.5, 0.5, 0.2149], ["Ga", 0.6667, 0.8333, 0.2149], ["Ga", 0.5, 0.0, 0.2149], ["Ga", 0.6667, 0.3333, 0.2149], ["Ga", 0.8333, 0.6667, 0.2149], ["Ga", 0.8333, 0.1667, 0.2149], ["N", 0.1667, 0.6667, 0.2281], ["N", 0.3333, 1.0, 0.2281], ["N", 0.1667, 0.1667, 0.2281], ["N", 0.3333, 0.5, 0.2281], ["N", 0.5, 0.8333, 0.2281], ["N", 0.5, 0.3333, 0.2281], ["N", 0.6667, 0.6667, 0.2281], ["N", 0.8333, 1.0, 0.2281], ["N", 0.6667, 0.1667, 0.2281], ["N", 0.8333, 0.5, 0.2281], ["N", 0.0, 0.8333, 0.2281], ["N", 1.0, 0.3333, 0.2281], ["H", 0.3333, 1.0, 0.2492], ["H", 0.1667, 0.1667, 0.2492], ["H", 0.3333, 0.5, 0.2492], ["H", 0.5, 0.8333, 0.2492], ["H", 0.6667, 0.6667, 0.2492], ["H", 0.6667, 0.1667, 0.2492], ["H", 0.8333, 0.5, 0.2492], ["H", 0.0, 0.8333, 0.2492], ["H", 1.0, 0.3333, 0.2492], ["Si", 0.2239, 0.02, 0.6352], ["Nb", 0.1327, 0.1732, 0.8786], ["O", 0.1193, 0.4797, 0.7103], ["O", 0.8765, 0.519, 0.7874], ["O", 0.7655, 0.3361, 0.9643], ["O", 0.1223, 0.6043, 0.7583], ["O", 0.7421, 0.5066, 0.6935], ["O", 0.1793, 0.078, 0.8535], ["O", 0.4513, 0.3274, 0.6627], ["O", 0.023, 0.1779, 0.7633], ["O", 0.032, 0.5902, 0.6169], ["O", 0.2485, 0.0485, 0.9508], ["O", 0.3861, 0.9492, 0.8632], ["O", 0.9456, 0.0815, 0.8807], ["O", 0.7696, 0.825, 0.8651], ["O", 0.5859, 0.4235, 0.7517], ["O", 0.8103, 0.1811, 0.9286], ["O", 0.4073, 0.7526, 0.888], ["Si", 0.6022, 0.2881, 0.9043], ["Si", 0.1629, 0.6099, 0.6357], ["Si", 0.5706, 0.5271, 0.9296], ["O", 0.2978, 0.1598, 0.6168], ["Nb", 0.3165, 0.982, 0.734], ["O", 0.3558, 0.6786, 0.7282], ["Si", 0.43, 0.3127, 0.7414], ["O", 0.4398, 0.1745, 0.732], ["O", 0.7747, 0.155, 0.6189], ["O", 0.7498, 0.1807, 0.6735], ["O", 0.5339, 0.3701, 0.9199], ["O", 0.2418, 0.7494, 0.655], ["Nb", 0.5123, 0.8096, 0.7506], ["O", 0.091, 0.4774, 0.6562], ["Si", 0.4371, 0.7134, 0.8151], ["O", 0.6819, 0.3988, 0.8259], ["O", 0.2019, 0.8072, 0.9661], ["Si", 0.1794, 0.2955, 0.7724], ["Si", 0.1301, 0.4106, 0.6816], ["O", 0.7966, 0.0352, 0.7961], ["O", 0.8111, 0.6697, 0.8253], ["Si", 0.2049, 0.5511, 0.7382], ["O", 0.5649, 0.5837, 0.679], ["O", 0.96, 0.5547, 0.8387], ["O", 0.3983, 0.3739, 0.7139], ["Si", 0.6842, 0.9894, 0.8206], ["O", 0.0315, 0.0728, 0.9656], ["O", 0.4236, 0.3542, 0.8344], ["O", 0.1561, 0.7061, 0.8772], ["Si", 0.0469, 0.9186, 0.7732], ["O", 0.4625, 0.0103, 0.9602], ["O", 0.5229, 0.5176, 0.9611], ["Si", 0.3044, 0.3986, 0.8317], ["O", 0.6333, 0.5437, 0.8641], ["O", 0.9848, 0.0568, 0.6146], ["O", 0.0181, 0.2464, 0.6824], ["O", 0.8388, 0.7542, 0.6658], ["Si", 0.7155, 0.5974, 0.6703], ["O", 0.1665, 0.152, 0.9149], ["Nb", 0.9121, 0.9251, 0.6437], ["O", 0.5012, 0.9841, 0.6157], ["O", 0.3477, 0.0266, 0.6546], ["Si", 0.4105, 0.9521, 0.83], ["O", 0.837, 0.0773, 0.7179], ["Si", 0.1527, 0.4725, 0.9474], ["Si", 0.5419, 0.3823, 0.6342], ["Si", 0.7775, 0.9669, 0.8758], ["O", 0.593, 0.2732, 0.621], ["O", 0.6702, 0.81, 0.7415], ["O", 0.6898, 0.9481, 0.9027], ["Si", 0.4234, 0.4317, 0.6827], ["O", 0.3047, 0.2643, 0.7633], ["O", 0.3302, 0.0268, 0.8165], ["Si", 0.8371, 0.3375, 0.935], ["O", 0.7655, 0.8258, 0.963], ["O", 0.3049, 0.8917, 0.7007], ["O", 0.1543, 0.9776, 0.7467], ["O", 0.148, 0.8828, 0.6159], ["Si", 0.7778, 0.6879, 0.8583], ["O", 0.2123, 0.3472, 0.8607], ["Si", 0.1753, 0.9845, 0.8268], ["O", 0.2009, 0.3233, 0.8058], ["Si", 0.0999, 0.0355, 0.9408], ["O", 0.6963, 0.5142, 0.6415], ["O", 0.0982, 0.9986, 0.6565], ["O", 0.7899, 0.7949, 0.6105], ["O", 0.9817, 0.8842, 0.9286], ["O", 0.1747, 0.3482, 0.9588], ["O", 0.7332, 0.6441, 0.9233], ["Nb", 0.753, 0.4651, 0.7309], ["O", 0.8903, 0.6748, 0.9653], ["Nb", 0.6294, 0.02, 0.9344], ["O", 0.3451, 0.788, 0.821], ["O", 0.2219, 0.4398, 0.7566], ["Nb", 0.8272, 0.0211, 0.7562], ["O", 0.5017, 0.8093, 0.9386], ["O", 0.6388, 0.0034, 0.7563], ["O", 0.5195, 0.9507, 0.6667], ["Si", 0.354, 0.8947, 0.6686], ["O", 0.4447, 0.695, 0.782], ["O", 0.0036, 0.4345, 0.9344], ["Si", 0.0333, 0.6943, 0.8581], ["O", 0.0564, 0.7818, 0.7819], ["O", 0.1651, 0.5604, 0.9752], ["O", 0.2804, 0.6067, 0.6161], ["Nb", 0.6231, 0.1153, 0.6411], ["Si", 0.4239, 0.6824, 0.9166], ["O", 0.5969, 0.8187, 0.8238], ["O", 0.4882, 0.5832, 0.9102], ["Si", 0.3028, 0.9351, 0.9472], ["Si", 0.9995, 0.6331, 0.7672], ["O", 0.7705, 0.3805, 0.9091], ["O", 0.5596, 0.1317, 0.9147], ["O", 0.8295, 0.0014, 0.6654], ["O", 0.2853, 0.437, 0.675], ["O", 0.2648, 0.5753, 0.9255], ["Si", 0.8549, 0.1315, 0.6863], ["O", 0.3751, 0.901, 0.7576], ["O", 0.7892, 0.332, 0.7328], ["O", 0.9178, 0.6346, 0.7396], ["O", 0.7526, 0.0464, 0.8505], ["O", 0.5524, 0.2777, 0.8719], ["Si", 0.8317, 0.5342, 0.8187], ["Si", 0.8416, 0.759, 0.9453], ["O", 0.099, 0.0132, 0.8012], ["O", 0.4725, 0.4459, 0.6144], ["O", 0.9093, 0.6977, 0.8753], ["O", 0.5677, 0.0379, 0.8179], ["O", 0.3, 0.8927, 0.915], ["O", 0.3734, 0.5651, 0.8301], ["Si", 0.5711, 0.3919, 0.8491], ["Si", 0.3126, 0.8256, 0.8862], ["O", 0.6967, 0.0305, 0.9711], ["O", 0.9, 0.8965, 0.7631], ["O", 0.0996, 0.8284, 0.8377]]}, "definitions": "The barrier for holes is the channel's valence edge less the insulator's, and that for electrons is the insulator's conduction edge less the channel's. By our own rule, the glass's valence edge passes over one filled level for every 20 anions, which in oxides usually puts it 0.2 to 0.7 eV under the highest, and with nitrogen can put it further. Its conduction edge passes over up to as many empty levels that are spread over fewer than ten atoms.", "run_times": ["r²SCAN and HSE06 on the channel's crystal (4 atoms): 11 s on 16 vCPUs (Intel Xeon).", "melt, quench and vibrations of the glass with PET-MAD, 6 runs (124 atoms): 2,899 to 3,081 s each on 4 vCPUs (AMD EPYC).", "r²SCAN relaxation of the glass in the DFT code, 6 runs (124 atoms): 140 to 520 s each on 16 vCPUs (AMD EPYC, Intel Xeon).", "levels of the glass in the DFT code, once with HSE06 and twice with dielectric-dependent PBE0, 6 runs (124 atoms): 265 to 949 s each on 16 vCPUs (AMD EPYC, Intel Xeon).", "melt and quench of the insulator on the channel with PET-MAD, 10 runs (301 atoms): 733 to 3,755 s each on 16 vCPUs (AMD EPYC, Intel Xeon).", "r²SCAN relaxation of the stack in the DFT code, 10 runs (391 atoms): 423 to 1,255 s each on 16 vCPUs (AMD EPYC, Intel Xeon)."]}